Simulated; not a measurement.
{"material": "amorphous SiO₂/largely crystalline HfO₂ with an oxide layer of 50% Al and 50% Ca, at 3.6×10¹⁴ cations/cm²", "family": "thinner and thicker dipole layers between amorphous silica and largely crystalline hafnia", "design": {"dopant": "Al", "codopant": "Ca", "share": 50, "cations": 4}, "added_cations_1e14_per_cm2": {"Al": 1.81, "Ca": 1.81}, "method": "Learned potentials made this structure. NEP89 quenched the two films, and PET-MAD relaxed them, and then, with every mass set to 25 u, melted the middle of the stack at 5000 K, held it at 3200 K for 4.5 ps, cooled it to 1400 K in 9 ps and then to 100 K, and relaxed it. r²SCAN at 500 eV (PAW, Γ point, dipole correction) then relaxed it for up to 12 steps, towards 0.12 eV/Å. Atoms tagged 0 stayed where the potentials put them, and those tagged 2 moved as one body. The undoped stacks' and crystalline oxides' values were calculated beforehand in the DFT code, with the same PAW files. A threshold shift is the vacuum step of a blank, which is the same stack with a layer of HfO₂, less this stack's. The blank's layer has as many cations as this one. What HSE06 adds to the blank is taken from a blank with eight. No cell was tested for whether bonds still join the silica to the hafnia.", "check_against_measurements": "At this dose the method failed its check. With La, Al and Y, mean shifts from the blank were 0.165 V off, where predicting no shift gives 0.166, though the three came out in the measured order. From the stack with no layer, which wasn't the check's zero, they were 0.05 V off. The measured values were interpolated or scaled from other doses, and the other elements and quantities are unchecked at this one. Measured with Al alone, in other stacks: +40 mV for each 10¹⁴/cm² (Suarez-Segovia et al., IEEE Electron Device Letters), and +0.12 V for 0.56 nm of its oxide (Zheng et al., IEEE Transactions on Electron Devices, 2022). No measured shift was compared for Ca.", "limits": "There is no silicon channel, gate metal or fixed charge, and the layer was put at the interface by hand. The potentials have no explicit long-range electrostatics. PET-MAD's energies favour large dipoles more than r²SCAN's do, so it probably exaggerates differences between layers. The slab's free faces can set its gap. The melt's height is fixed by an assumed volume for each oxide, which the added thickness mostly repeats.", "note": "This is one small glass. Its step scatters from glass to glass by 0.6 to 1.2 V, depending on the layer, so only the mean of many is a prediction. A state's shares are as the DFT code divides it among the atoms, and another division would give other shares.", "zero_of_the_shifts": "The blank only adds HfO₂ to HfO₂, which should shift nothing, yet its vacuum step lies 0.21 ± 0.05 V from that of the stack with no layer, for an unknown cause. So the zero of these shifts is unsure by about that much, and those from the blank were mostly more negative than the measured ones.", "threshold_shift_of_all_cells_V": {"mean": -0.305, "standard_error": 0.076, "cells": 128, "mean_from_the_stack_with_no_layer": -0.091}, "r2SCAN": {"vacuum_step_hafnia_less_silica_eV": -2.395, "slab_gap_eV": 3.653, "highest_filled_state_shares": {"O": 0.94, "Si": 0.03, "Hf": 0.0, "Ca": 0.03, "Al": 0.0}, "lowest_empty_state_shares": {"O": 0.39, "Si": 0.0, "Hf": 0.6, "Ca": 0.0, "Al": 0.0}, "threshold_shift_V": 1.313, "largest_force_left_eV_per_angstrom": 0.067, "dopants": {"Al": {"effective_coordination_number": 3.89, "oxygen_bond_angstrom": 1.777, "share_of_its_oxygens_on_Si": 0.57, "share_of_its_oxygens_on_Hf": 0.43}, "Ca": {"effective_coordination_number": 4.76, "oxygen_bond_angstrom": 2.285, "share_of_its_oxygens_on_Si": 0.18, "share_of_its_oxygens_on_Hf": 0.82}}, "Si_O_Si_bridges": 43, "oxygens_on_one_Si": 10, "O_O_bonds": 0}, "structure_from_the_learned_potentials": {"cell_angstrom": [10.5, 10.5, 28.0], "elements": "O O Si Si Si Si O Si O O O Si O O O O O O O O Si Si Si Si O O O O O O O Si O O O O O O Si O Si O O O Si Si Si Si O O Si Si Si O O O Si O O O O O O Si Si Si O O O O O O Hf O O O Hf O Hf O O Hf Hf O Hf O O O O Hf O Hf Hf O O O O O O O O O O O O O O O O Hf O O Hf Hf O Hf O O O O Hf Hf Hf O Hf Hf Hf Hf O O O O O O Hf O O O O Hf Hf O O Hf O Ca O Al Ca O Al O O", "tags": "010000111110011101010010010000100010011011011011111011111011000100110000112111222221222122211122112221212111111212222112121212211211222112112121111111111", "positions_angstrom": [[1.488, 1.186, 7.22], [3.54, 1.464, 10.018], [5.208, 3.607, 6.564], [2.001, 6.512, 8.785], [0.108, 1.765, 7.915], [2.524, 10.424, 6.994], [9.795, 3.05, 12.011], [0.621, 1.479, 15.103], [1.787, 2.594, 11.504], [4.334, 2.304, 12.386], [7.267, 3.02, 12.953], [10.142, 4.735, 8.215], [2.964, 9.984, 8.513], [10.148, 8.805, 10.183], [4.926, 9.77, 10.569], [0.392, 0.711, 16.604], [0.076, 7.246, 5.421], [8.157, 9.392, 14.984], [6.92, 10.474, 6.433], [7.301, 7.117, 13.977], [5.449, 0.636, 6.767], [6.545, 5.991, 6.706], [4.892, 6.182, 11.677], [3.738, 6.014, 6.429], [5.057, 3.62, 8.181], [6.578, 3.808, 10.274], [7.717, 6.801, 5.95], [5.443, 2.107, 6.088], [2.614, 6.814, 5.597], [1.752, 9.341, 6.063], [1.994, 7.31, 10.207], [5.653, 4.68, 9.244], [9.348, 0.839, 7.406], [1.266, 7.563, 7.789], [8.3, 7.077, 9.901], [9.539, 5.99, 7.394], [3.376, 6.123, 8.014], [5.803, 7.442, 11.269], [9.015, 5.829, 10.662], [9.103, 8.836, 6.536], [6.052, 9.026, 11.493], [0.104, 1.849, 9.56], [10.342, 3.314, 7.434], [1.709, 2.621, 15.349], [6.908, 4.11, 11.836], [9.23, 7.217, 6.35], [3.152, 1.698, 11.575], [6.866, 8.618, 14.339], [4.567, 5.442, 10.241], [9.232, 4.649, 9.556], [0.273, 2.079, 11.196], [4.172, 0.146, 9.392], [1.26, 10.244, 12.675], [8.114, 5.216, 11.841], [10.347, 6.456, 11.366], [1.082, 8.654, 12.373], [0.662, 7.824, 11.036], [7.96, 9.428, 8.63], [1.147, 0.12, 14.306], [6.076, 9.343, 13.096], [6.523, 4.466, 6.138], [3.907, 4.44, 6.001], [3.986, 0.092, 6.247], [8.529, 8.682, 9.944], [1.427, 7.761, 6.172], [8.323, 10.082, 7.204], [5.657, 4.957, 12.472], [3.88, 6.69, 12.83], [5.176, 6.732, 6.239], [1.083, 5.178, 8.825], [6.45, 5.825, 8.357], [5.37, 0.556, 8.386], [7.395, 1.817, 18.428], [2.29, 5.493, 18.93], [7.429, 4.194, 20.757], [5.686, 8.476, 15.511], [5.787, 9.646, 17.207], [8.986, 5.694, 18.74], [7.43, 7.975, 22.136], [0.434, 6.729, 20.554], [3.93, 4.2, 20.766], [5.68, 5.311, 21.04], [3.928, 7.978, 22.142], [7.862, 8.617, 17.708], [5.68, 0.067, 21.048], [0.43, 4.199, 20.766], [9.179, 1.429, 22.529], [2.431, 8.2, 18.263], [2.178, 1.434, 22.536], [3.929, 2.73, 22.16], [5.68, 1.431, 22.526], [2.27, 4.2, 16.55], [7.284, 6.904, 18.469], [2.085, 2.786, 18.159], [2.18, 9.126, 22.573], [2.179, 3.879, 22.579], [2.814, 5.015, 14.773], [7.267, 0.556, 16.885], [9.176, 3.875, 22.578], [0.432, 9.453, 20.756], [3.922, 1.481, 20.573], [5.701, 5.535, 18.872], [2.178, 6.684, 22.519], [4.137, 3.037, 16.618], [7.428, 1.477, 20.571], [5.695, 0.327, 18.926], [0.447, 5.008, 16.763], [3.939, 0.069, 16.952], [5.565, 2.81, 18.68], [5.593, 4.313, 17.182], [8.665, 4.525, 14.813], [3.918, 6.729, 20.556], [9.051, 9.842, 16.703], [0.431, 7.976, 22.141], [5.682, 9.122, 22.568], [2.18, 0.072, 21.054], [7.43, 9.449, 20.75], [0.155, 8.648, 16.893], [7.307, 3.285, 16.948], [3.928, 9.454, 20.756], [3.937, 6.613, 14.825], [0.429, 2.73, 22.161], [3.861, 1.636, 18.333], [9.181, 6.679, 22.508], [0.462, 1.614, 18.529], [9.18, 5.31, 21.04], [2.179, 5.316, 21.045], [2.054, 9.399, 16.773], [5.463, 8.036, 18.358], [5.683, 3.876, 22.579], [5.628, 5.1, 15.143], [2.11, 0.334, 18.86], [5.678, 6.682, 22.507], [0.431, 1.481, 20.573], [7.429, 2.728, 22.157], [3.92, 5.729, 16.886], [9.216, 0.354, 18.782], [9.178, 9.12, 22.566], [2.713, 0.222, 12.196], [9.038, 4.461, 16.964], [9.181, 0.066, 21.049], [7.456, 5.892, 16.706], [7.428, 6.723, 20.552], [3.777, 6.817, 18.546], [0.127, 0.589, 11.893], [0.517, 6.823, 18.288], [9.684, 2.009, 14.661], [7.289, 5.659, 14.861], [4.452, 3.401, 14.107], [9.385, 2.891, 18.242], [8.934, 3.17, 13.55], [2.82, 8.106, 15.531], [7.598, 9.332, 11.092]]}, "structure_after_r2SCAN": {"cell_angstrom": [10.5, 10.5, 28.0], "elements": "O O Si Si Si Si O Si O O O Si O O O O O O O O Si Si Si Si O O O O O O O Si O O O O O O Si O Si O O O Si Si Si Si O O Si Si Si O O O Si O O O O O O Si Si Si O O O O O O Hf O O O Hf O Hf O O Hf Hf O Hf O O O O Hf O Hf Hf O O O O O O O O O O O O O O O O Hf O O Hf Hf O Hf O O O O Hf Hf Hf O Hf Hf Hf Hf O O O O O O Hf O O O O Hf Hf O O Hf O Ca O Al Ca O Al O O", "tags": "010000111110011101010010010000100010011011011011111011111011000100110000112111222221222122211122112221212111111212222112121212211211222112112121111111111", "positions_angstrom": [[1.488, 1.186, 7.22], [3.49, 1.45, 9.996], [5.208, 3.607, 6.564], [2.001, 6.512, 8.785], [0.108, 1.765, 7.915], [2.524, 10.424, 6.994], [9.736, 3.014, 12.009], [0.388, 1.42, 15.001], [1.735, 2.584, 11.507], [4.308, 2.304, 12.306], [7.152, 2.965, 12.883], [10.142, 4.735, 8.215], [2.964, 9.984, 8.513], [10.135, 8.786, 10.178], [4.893, 9.76, 10.553], [0.168, 0.708, 16.513], [0.076, 7.246, 5.421], [7.928, 9.368, 14.929], [6.92, 10.474, 6.433], [7.124, 7.098, 13.874], [5.449, 0.636, 6.767], [6.545, 5.991, 6.706], [4.868, 6.184, 11.625], [3.738, 6.014, 6.429], [5.057, 3.62, 8.181], [6.572, 3.794, 10.249], [7.717, 6.801, 5.95], [5.443, 2.107, 6.088], [2.614, 6.814, 5.597], [1.752, 9.341, 6.063], [1.984, 7.3, 10.212], [5.653, 4.68, 9.244], [9.348, 0.839, 7.406], [1.266, 7.563, 7.789], [8.282, 7.065, 9.912], [9.539, 5.99, 7.394], [3.376, 6.123, 8.014], [5.787, 7.429, 11.211], [8.999, 5.814, 10.661], [9.103, 8.836, 6.536], [6.02, 9.012, 11.445], [0.086, 1.834, 9.558], [10.342, 3.314, 7.434], [1.426, 2.614, 15.176], [6.867, 4.1, 11.802], [9.23, 7.217, 6.35], [3.099, 1.692, 11.542], [6.669, 8.582, 14.264], [4.542, 5.414, 10.223], [9.232, 4.642, 9.558], [0.225, 2.066, 11.183], [4.172, 0.146, 9.392], [1.216, 10.215, 12.646], [8.097, 5.179, 11.838], [10.328, 6.437, 11.372], [1.067, 8.628, 12.36], [0.644, 7.798, 11.022], [7.96, 9.428, 8.63], [1.022, 0.053, 14.29], [5.937, 9.356, 13.032], [6.523, 4.466, 6.138], [3.907, 4.44, 6.001], [3.986, 0.092, 6.247], [8.515, 8.671, 9.941], [1.427, 7.761, 6.172], [8.323, 10.082, 7.204], [5.644, 4.98, 12.449], [3.816, 6.695, 12.732], [5.176, 6.732, 6.239], [1.083, 5.178, 8.825], [6.45, 5.825, 8.357], [5.37, 0.556, 8.386], [7.124, 1.83, 18.284], [1.989, 5.545, 18.815], [7.132, 4.228, 20.613], [5.456, 8.424, 15.398], [5.507, 9.652, 17.064], [8.717, 5.7, 18.636], [7.133, 8.009, 21.992], [0.137, 6.763, 20.411], [3.632, 4.234, 20.623], [5.383, 5.345, 20.896], [3.63, 8.012, 21.998], [7.597, 8.648, 17.633], [5.383, 0.101, 20.905], [0.132, 4.233, 20.622], [8.882, 1.463, 22.385], [2.174, 8.225, 18.05], [1.881, 1.468, 22.392], [3.632, 2.764, 22.016], [5.382, 1.465, 22.382], [1.999, 4.185, 16.334], [7.005, 6.916, 18.32], [1.811, 2.809, 17.99], [1.882, 9.16, 22.429], [1.882, 3.913, 22.435], [2.63, 4.979, 14.587], [6.972, 0.577, 16.748], [8.879, 3.909, 22.434], [0.135, 9.487, 20.612], [3.625, 1.515, 20.429], [5.414, 5.549, 18.734], [1.881, 6.718, 22.376], [3.868, 3.01, 16.468], [7.131, 1.511, 20.427], [5.389, 0.328, 18.779], [0.201, 5.019, 16.632], [3.653, 0.055, 16.79], [5.269, 2.807, 18.551], [5.293, 4.299, 17.085], [8.46, 4.478, 14.736], [3.62, 6.763, 20.412], [8.8, 9.859, 16.626], [0.134, 8.01, 21.997], [5.384, 9.156, 22.424], [1.882, 0.106, 20.91], [7.132, 9.483, 20.606], [-0.11, 8.658, 16.731], [7.034, 3.332, 16.86], [3.631, 9.488, 20.612], [3.74, 6.587, 14.702], [0.132, 2.764, 22.017], [3.573, 1.619, 18.181], [8.884, 6.713, 22.364], [0.214, 1.642, 18.399], [8.882, 5.344, 20.896], [1.882, 5.35, 20.901], [1.792, 9.384, 16.524], [5.181, 8.029, 18.185], [5.385, 3.91, 22.435], [5.418, 5.118, 15.072], [1.85, 0.375, 18.756], [5.38, 6.716, 22.363], [0.134, 1.515, 20.43], [7.132, 2.762, 22.013], [3.62, 5.695, 16.759], [8.926, 0.382, 18.646], [8.881, 9.154, 22.422], [2.67, 0.238, 12.224], [8.796, 4.484, 16.872], [8.884, 0.1, 20.905], [7.269, 5.942, 16.565], [7.131, 6.757, 20.408], [3.483, 6.831, 18.4], [0.091, 0.57, 11.875], [0.243, 6.864, 18.148], [9.426, 1.873, 14.573], [7.092, 5.633, 14.741], [4.346, 3.375, 14.025], [9.121, 2.892, 18.108], [8.794, 3.118, 13.49], [2.577, 8.072, 15.345], [7.578, 9.311, 11.097]]}, "run_times": ["melt and quench of 2 cells with the learned potential PET-MAD, 64 runs (153 atoms): 3,004 to 7,152 s each on 4 vCPUs (AMD EPYC).", "r²SCAN relaxation, 128 runs (153 atoms): 80 to 699 s each on 16 vCPUs (AMD EPYC, Intel Xeon).", "HSE06 single point, 4 runs (153 atoms): 375 to 753 s each on 16 vCPUs (AMD EPYC, Intel Xeon)."]}